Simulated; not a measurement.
{"film": "amorphous Al₂SiO₅", "gas": "HCl", "bond": "Si–O", "reaction": "Si–O + HCl → Si–Cl + H–O", "method": "Plane-wave PAW DFT in VASP 6.6.1, at Γ, in fixed periodic cells with one molecule and no spin. The learned potential PET-MAD, with D3(BJ), proposed paths from each bond's roomiest sides, chose the bonds that DFT repeats, and chose the optimiser's steps. r²SCAN+rVV10 converged every minimum and saddle on its own forces at 400 eV, and relaxed down both sides of each saddle. Vibrations, and the energies that an outcome or a doubt quotes, are also at those settings. The other energies are single points at those structures, at 600 eV and with harder PAW datasets for most non-metals, in r²SCAN+rVV10, r²SCAN, rev-vdW-DF2 and PBE0-D3(BJ), of which the last three may prefer other structures. The top and the products were also tried as a triplet and with opposed spins, in r²SCAN+rVV10.", "cells": "The film is modelled by 6 periodic cells, with no surface, which were chosen from 8 for a low energy, a wide gap and few dangling bonds. First the learned potential PET-MAD-S 1.6 quenched them from the melt at a median of about 70 K/ps, with springs to keep hot anions from pairing. r²SCAN, in an earlier build of our DFT code, then aged each by keeping whichever of over 100 local disturbances lowered it, and r²SCAN+rVV10 relaxed it to zero stress. This record uses 3 of them, with their atoms relaxed again in VASP.", "atoms_in_a_cell": {"Al": 28, "O": 70, "Si": 14}, "check_against_measurements": "These reactions missed our check against the literature, which is thin, and covers only H₂O and H₂ at Si–O, Ge–O, Si–Si and Si–N. With zero-point energies, r²SCAN+rVV10's lowest energies of reaction were 0.5 to 1.6 eV under four measured enthalpies, in silica, a sodium silicate and amorphous silicon, with one sign right. That mean error of 1.1 eV, or 530% of their size, misses both our first mark of 35% and the looser 0.3 eV that replaced it. Looking afterwards, we found each measured value between our lowest and typical ones, so these quickly made cells' most strained bonds are probably weaker than those that such measurements see. Only two of three measured orders were right, as H₂ came out harder to free from silicon than from its nitride. Two barriers met their mark of 25% on average, which says little: H₂'s release from silicon was 36% too high, and SiO₂'s typical barrier for H₂O matched a value that a model only extrapolates from the growth of cracks.", "known_errors": "In 14 such reactions of small molecules, all four functionals put the top too low against CCSD(T), by 0.16 to 0.23 eV on average (12 to 18%). So their agreement doesn't bound the error, and a rate may be 10³ to 10⁴ times too high at 25 °C, though tunnelling would raise the true one. Their energies of reaction were 0.03 to 0.05 eV off (4 to 8%). At 26 bonds in films, none of them a sulphide or selenide, our second DFT code agreed in r²SCAN+rVV10 to about 0.01 eV (1 to 2%). So did a 2×2×2 mesh, but for In₂O₃ and silicon's Si–Si, where it was 0.05 to 0.08 eV higher (3 to 13%). The search can miss the molecule's lowest pose near a bond, which leaves a barrier too low. The rest is by the learned potential. In a cell twice as wide, tops moved by 0.05 eV on average (3%) and products by 0.08 eV (13%), mostly down. The choice of random bonds leaves a typical value unsure by about 0.2 eV (11% of a top, and 27% of an energy of reaction), and a lowest value depends on these cells' few most strained bonds. The search is less sure in a film with a metal. In three of six such cases, twice the effort found a top or products 0.3 to 0.4 eV lower (about half the lowest values' mean size). It moved medians by up to 0.4 eV (45% of their mean size) for H₂O, and by up to 1.9 eV (160%) for HBr in Al₂O₃, so a large molecule's typical values in a dense film mean little.", "definitions": "The molecule H–Y splits across one of the film's bonds M–X, to give M–Y and X–H. Here M is Si, X is O, and Y is the molecule's Cl. In a silicate X may have no second Si, so that the reaction there cuts no bridge between two Si. Energies over the free gas include the strain of making room in a cell of fixed volume, which a surface would spare, and which can outweigh the bonds' own energies in a dense film or for a large molecule. The molecule reacts alone, inside the film. A second molecule, a surface, a charge or a radical can lower the barrier greatly. Other reactions, as where H goes to an atom that isn't bonded to M, weren't searched, and may be easier or end lower. These products too may lie lower once they have moved further apart. The top is the path's highest saddle, and the barrier counts from the lowest minimum found before it, which is usually the intact molecule near the bond or bound to M. Its way through the film to that minimum isn't included, and may be the slower step. The potential also proposed other forms of the molecule and of the products near the path's two ends, and the ways between those and the path weren't followed. The energy of reaction is that of the products' lowest form found. Where the film relaxed lower once the gas was taken away, energies count from that. Rates are for one bond, by harmonic transition-state theory, with no tunnelling or back reaction. Only the molecule, M, X and X's own H vibrate, none more softly than 60 cm⁻¹. A prefactor goes with the barrier as given, and so holds the zero-point term. The rate at 1 bar is the rate once there times the chance that a molecule is there, in equilibrium with an ideal gas, and free energies have each gas at 1 bar. The film needn't last at these temperatures.", "search": "The cells have 170 such bonds. The potential searched 24 at random, and 24 more whose tops or products were their cell's lowest in a quicker look at the rest. At the random ones it found a saddle at 11, products that didn't last at 7, the molecule splitting at another bond first at 3, no path at 2 and the molecule falling apart once it was put there at 1. Those counts aren't DFT's.", "summary_eV": {"the lowest top over the free gas": {"r²SCAN+rVV10": 0.87, "r²SCAN": 1.19, "rev-vdW-DF2": 1.07, "PBE0-D3(BJ)": 0.88, "note": "Of the 6 bonds studied, the molecule splits at another bond first at 2 and falls apart with no barrier once it's put there at 1. The lowest start with no barrier lies about 1.0 eV over the free gas, in r²SCAN+rVV10. M and X stay bonded. With the gas taken from the path's start, the film relaxes to a form 0.13 eV over its first, so energies over the bare film may be too high by as much, and the barrier off by as much."}, "the barrier at the bond with the lowest top": {"r²SCAN+rVV10": 0.6, "r²SCAN": 0.61, "rev-vdW-DF2": 0.6, "PBE0-D3(BJ)": 0.59, "note": "Of the 6 bonds studied, the molecule splits at another bond first at 2 and falls apart with no barrier once it's put there at 1. M and X stay bonded. With the gas taken from the path's start, the film relaxes to a form 0.13 eV over its first, so energies over the bare film may be too high by as much, and the barrier off by as much."}, "the lowest energy of reaction": {"r²SCAN+rVV10": 0.01, "r²SCAN": 0.33, "rev-vdW-DF2": 0.2, "PBE0-D3(BJ)": -0.04}, "a typical top over the free gas": {"r²SCAN+rVV10": 2.08, "r²SCAN": 2.42, "rev-vdW-DF2": 2.03, "PBE0-D3(BJ)": 2.09, "note": "It's over 2 bonds. The potential found a path of this reaction's own at only 12 of 24 random bonds. Of the 3 typical bonds studied, the molecule splits at another bond first at 1. A doubt at one of them: With the gas taken from the path's start, the film relaxes to a form 0.13 eV over its first, so energies over the bare film may be too high by as much, and the barrier off by as much. A doubt at one of them: With the gas taken from the path's start, the film relaxes to a form 0.11 eV over its first, so energies over the bare film may be too high by as much, and the barrier off by as much."}, "a typical barrier": {"r²SCAN+rVV10": 2.14, "r²SCAN": 2.16, "rev-vdW-DF2": 1.93, "PBE0-D3(BJ)": 2.12, "note": "It's over 2 bonds. The potential found a path of this reaction's own at only 12 of 24 random bonds. Of the 3 typical bonds studied, the molecule splits at another bond first at 1. A doubt at one of them: With the gas taken from the path's start, the film relaxes to a form 0.13 eV over its first, so energies over the bare film may be too high by as much, and the barrier off by as much. A doubt at one of them: With the gas taken from the path's start, the film relaxes to a form 0.11 eV over its first, so energies over the bare film may be too high by as much, and the barrier off by as much."}, "a typical energy of reaction": {"r²SCAN+rVV10": 1.55, "r²SCAN": 1.89, "rev-vdW-DF2": 1.6, "PBE0-D3(BJ)": 1.53, "note": "It's over 3 bonds. The potential found a path of this reaction's own at only 12 of 24 random bonds. A doubt at one of them: With the gas taken from the path's start, the film relaxes to a form 0.13 eV over its first, so energies over the bare film may be too high by as much, and the barrier off by as much. A doubt at one of them: With the gas taken from the path's start, the film relaxes to a form 0.11 eV over its first, so energies over the bare film may be too high by as much, and the barrier off by as much."}}, "methods_agree_on": {"the sign of the lowest energy of reaction": false, "the sign of a typical energy of reaction": true, "the order of the bonds' tops": true, "the order of their energies of reaction": true}, "bonds": [{"cell": 2, "atoms_M_and_X": [109, 54], "chosen_for": "being typical", "outcome": "By DFT, the molecule splits at another bond first, so only these products are given, as DFT relaxed them from the potential's.", "over_the_free_gas_and_the_bare_film_eV": {"products": {"r²SCAN+rVV10": 1.39, "r²SCAN": 1.73, "rev-vdW-DF2": 1.56, "PBE0-D3(BJ)": 1.33}}, "r²SCAN+rVV10": {"zero-point_energies_to_add_eV": {"products": 0.15}, "bare_film": {"M's_neighbours_Å": "O 1.59, O 1.61, O 1.64, O 1.70", "X's_neighbours_Å": "Si 1.59, Al 1.77", "angles_at_X_from_M_degrees": [143], "distances_Å": {"M–X": 1.59}, "Bader_charges": {"M": 3.26, "X": -1.62}, "gap_at_Γ_eV": {"r²SCAN+rVV10": 4.51, "PBE0-D3(BJ)": 6.47}}, "products": {"distances_Å": {"M–X": 2.8, "M–Y": 2.0, "Y–H": 3.62, "X–H": 0.97}, "Bader_charges": {"M": 3.19, "X": -1.42, "Y": -0.74, "H": 0.61}, "Y's_neighbours_Å": "Si 2.00", "gap_at_Γ_eV": {"r²SCAN+rVV10": 4.21, "PBE0-D3(BJ)": 6.2}}, "atoms_about_M_in_the_products_Å": "Si(M) 0.00 0.00 0.00; O 1.44 -0.07 -0.67; O -0.85 -1.36 -0.22; O -0.96 1.08 -0.86; Cl(Y) 0.06 1.10 1.67; O(X) 0.10 -1.49 2.37; Si -1.81 -1.72 -1.47; O 1.58 -2.58 0.36; H(H) 0.00 -2.46 2.37; Si 2.65 -2.15 1.47; Al -0.98 -0.85 3.56; Al 0.75 -4.04 0.06; O 2.11 3.21 1.51; O -2.58 -1.07 3.12; O -0.79 0.79 4.31; O 2.24 -2.87 2.85; O 1.12 2.49 3.92; O -0.80 -4.69 0.88; O -0.50 -1.78 5.07; O -0.54 -4.11 3.53; Si -0.80 -5.32 2.50; Al 0.16 -3.47 4.98", "rates": {"25 °C": {"free_energy_of_reaction_eV": 1.98}, "400 °C": {"free_energy_of_reaction_eV": 2.55}, "900 °C": {"free_energy_of_reaction_eV": 3.29}}}}, {"cell": 3, "atoms_M_and_X": [101, 37], "chosen_for": "being typical", "outcome": "The path has one saddle. The barrier counts from another minimum of the molecule's, which lies 0.59 eV under the path's start. The molecule rests on another atom than M, and the barrier includes its move from there, where it may split more easily. With the rest of the film held, the reacting atoms have no unstable vibration at the top, so their softest stands in for it, and any rate is rougher.", "over_the_free_gas_and_the_bare_film_eV": {"before the top": {"r²SCAN+rVV10": -0.39, "r²SCAN": -0.06, "rev-vdW-DF2": -0.26, "PBE0-D3(BJ)": -0.36}, "top": {"r²SCAN+rVV10": 2.39, "r²SCAN": 2.74, "rev-vdW-DF2": 2.22, "PBE0-D3(BJ)": 2.4}, "products": {"r²SCAN+rVV10": 1.97, "r²SCAN": 2.32, "rev-vdW-DF2": 1.87, "PBE0-D3(BJ)": 1.99}}, "barrier_eV": {"r²SCAN+rVV10": 2.77, "r²SCAN": 2.8, "rev-vdW-DF2": 2.48, "PBE0-D3(BJ)": 2.76}, "r²SCAN+rVV10": {"zero-point_energies_to_add_eV": {"before the top": 0.07, "top": 0.13, "products": 0.16}, "bare_film": {"M's_neighbours_Å": "O 1.58, O 1.61, O 1.63, O 1.68", "X's_neighbours_Å": "Si 1.61, Si 1.63", "angles_at_X_from_M_degrees": [144], "distances_Å": {"M–X": 1.61}, "Bader_charges": {"M": 3.25, "X": -1.64}, "gap_at_Γ_eV": {"r²SCAN+rVV10": 4.63, "PBE0-D3(BJ)": 6.62}}, "before the top": {"distances_Å": {"M–X": 1.62, "M–Y": 4.05, "Y–H": 1.6, "X–H": 5.07}, "Bader_charges": {"M": 3.25, "X": -1.64, "Y": -0.68, "H": 0.57}, "Y's_neighbours_Å": "H 1.60, Al 2.41", "other_bonds_changed": {"made": {"Al–Cl(Y)": 1}}, "gap_at_Γ_eV": {"r²SCAN+rVV10": 4.3, "PBE0-D3(BJ)": 6.11}}, "top": {"distances_Å": {"M–X": 2.44, "M–Y": 2.12, "Y–H": 2.28, "X–H": 0.98}, "Bader_charges": {"M": 3.12, "X": -1.49, "Y": -0.74, "H": 0.67}, "other_bonds_changed": {"made": {"Al–O": 1}}, "gap_at_Γ_eV": {"r²SCAN+rVV10": 4.45, "PBE0-D3(BJ)": 6.41}}, "products": {"distances_Å": {"M–X": 3.41, "M–Y": 2.06, "Y–H": 2.14, "X–H": 0.98}, "Bader_charges": {"M": 3.14, "X": -1.53, "Y": -0.74, "H": 0.67}, "Y's_neighbours_Å": "Si 2.06", "other_bonds_changed": {"made": {"Al–O": 2, "Al–O(X)": 1}}, "gap_at_Γ_eV": {"r²SCAN+rVV10": 4.52, "PBE0-D3(BJ)": 6.49}}, "atoms_about_M_at_the_top_Å": "Si(M) 0.00 0.00 0.00; O -0.98 -0.32 -1.24; O 1.17 1.01 -0.49; O 0.57 -1.60 -0.03; Cl(Y) -1.64 0.85 1.04; O(X) 0.56 0.30 2.36; H(H) -0.30 -0.09 2.63; Al -0.90 -2.22 -1.18; Si 1.88 -0.47 3.02; O 0.96 2.94 1.85; O -1.24 -2.04 2.75; O 3.08 -0.30 1.99; O 1.42 -2.00 3.21; Al -0.03 2.60 3.26; Si 0.03 -2.78 3.43; O -1.53 1.85 3.72; O 2.23 0.21 4.38", "rates": {"25 °C": {"log10_prefactor_per_s": 11.4, "log10_rate_once_there_per_s": -35.5, "log10_rate_at_1_bar_per_s": -37.5, "its_range_over_the_methods": [-43.5, -34.7], "free_energy_of_reaction_eV": 2.57}, "400 °C": {"log10_prefactor_per_s": 12.2, "log10_rate_once_there_per_s": -8.5, "log10_rate_at_1_bar_per_s": -13.9, "its_range_over_the_methods": [-16.6, -12.7], "free_energy_of_reaction_eV": 3.17}, "900 °C": {"log10_prefactor_per_s": 12.5, "log10_rate_once_there_per_s": 0.6, "log10_rate_at_1_bar_per_s": -5.8, "its_range_over_the_methods": [-7.3, -5.1], "free_energy_of_reaction_eV": 3.93}}}, "doubts": ["Some of these results are doubtful; see the notes after them."], "notes_on_the_results": {"doubts": ["With the gas taken from the path's start, the film relaxes to a form 0.13 eV over its first, so energies over the bare film may be too high by as much, and the barrier off by as much."]}}, {"cell": 3, "atoms_M_and_X": [107, 73], "chosen_for": "being typical", "outcome": "The path has one saddle.", "over_the_free_gas_and_the_bare_film_eV": {"before the top": {"r²SCAN+rVV10": 0.27, "r²SCAN": 0.59, "rev-vdW-DF2": 0.46, "PBE0-D3(BJ)": 0.29}, "top": {"r²SCAN+rVV10": 1.77, "r²SCAN": 2.1, "rev-vdW-DF2": 1.85, "PBE0-D3(BJ)": 1.77}, "products": {"r²SCAN+rVV10": 1.3, "r²SCAN": 1.63, "rev-vdW-DF2": 1.37, "PBE0-D3(BJ)": 1.28}}, "barrier_eV": {"r²SCAN+rVV10": 1.5, "r²SCAN": 1.51, "rev-vdW-DF2": 1.38, "PBE0-D3(BJ)": 1.49}, "r²SCAN+rVV10": {"zero-point_energies_to_add_eV": {"before the top": 0.06, "top": 0.11, "products": 0.13}, "top's_imaginary_wavenumber_with_the_rest_of_the_film_held_per_cm": 128, "bare_film": {"M's_neighbours_Å": "O 1.57, O 1.61, O 1.63, O 1.63", "X's_neighbours_Å": "Si 1.60, Si 1.63", "angles_at_X_from_M_degrees": [137], "distances_Å": {"M–X": 1.63}, "Bader_charges": {"M": 3.26, "X": -1.64}, "gap_at_Γ_eV": {"r²SCAN+rVV10": 4.63, "PBE0-D3(BJ)": 6.62}}, "before the top": {"distances_Å": {"M–X": 1.59, "M–Y": 3.13, "Y–H": 1.29, "X–H": 2.93}, "Bader_charges": {"M": 3.27, "X": -1.65, "Y": -0.35, "H": 0.34}, "Y's_neighbours_Å": "H 1.29", "other_bonds_changed": {"made": {"Al–O": 2}}, "gap_at_Γ_eV": {"r²SCAN+rVV10": 4.59, "PBE0-D3(BJ)": 6.57}}, "top": {"distances_Å": {"M–X": 1.82, "M–Y": 2.42, "Y–H": 1.86, "X–H": 1.02}, "Bader_charges": {"M": 3.21, "X": -1.54, "Y": -0.71, "H": 0.65}, "other_bonds_changed": {"made": {"Al–O": 2}}, "gap_at_Γ_eV": {"r²SCAN+rVV10": 4.6, "PBE0-D3(BJ)": 6.53}}, "products": {"distances_Å": {"M–X": 2.63, "M–Y": 2.06, "Y–H": 2.84, "X–H": 0.97}, "Bader_charges": {"M": 3.2, "X": -1.47, "Y": -0.76, "H": 0.67}, "Y's_neighbours_Å": "Si 2.06", "other_bonds_changed": {"made": {"Al–O": 2}}, "gap_at_Γ_eV": {"r²SCAN+rVV10": 4.65, "PBE0-D3(BJ)": 6.63}}, "atoms_about_M_at_the_top_Å": "Si(M) 0.00 0.00 0.00; O -0.74 -1.20 0.78; O -0.14 1.44 0.72; O -0.95 0.37 -1.26; O(X) 1.16 -1.03 -0.95; H(H) 1.68 -1.33 -0.12; Cl(Y) 1.97 -0.28 1.38; Al 0.58 2.19 2.14; Si 2.28 -0.73 -2.18; O 3.15 0.56 -2.01; O 1.36 -0.73 -3.50; O 3.25 -2.00 -2.17; O 4.83 -1.02 1.73", "rates": {"25 °C": {"log10_prefactor_per_s": 11.5, "log10_rate_once_there_per_s": -13.8, "log10_rate_at_1_bar_per_s": -26.6, "its_range_over_the_methods": [-32.2, -26.6], "free_energy_of_reaction_eV": 1.86}, "400 °C": {"log10_prefactor_per_s": 11.8, "log10_rate_once_there_per_s": 0.6, "log10_rate_at_1_bar_per_s": -9.1, "its_range_over_the_methods": [-11.6, -9.1], "free_energy_of_reaction_eV": 2.43}, "900 °C": {"log10_prefactor_per_s": 11.8, "log10_rate_once_there_per_s": 5.4, "log10_rate_at_1_bar_per_s": -3.0, "its_range_over_the_methods": [-4.4, -3.0], "free_energy_of_reaction_eV": 3.14}}}, "doubts": ["Some of these results are doubtful; see the notes after them."], "notes_on_the_results": {"doubts": ["With the gas taken from the path's start, the film relaxes to a form 0.11 eV over its first, so energies over the bare film may be too high by as much, and the barrier off by as much."]}}, {"cell": 3, "atoms_M_and_X": [109, 40], "chosen_for": "low products", "outcome": "By the potential, the molecule splits at another bond first, so only these products are given, as DFT relaxed them from the potential's.", "over_the_free_gas_and_the_bare_film_eV": {"products": {"r²SCAN+rVV10": 0.01, "r²SCAN": 0.33, "rev-vdW-DF2": 0.2, "PBE0-D3(BJ)": -0.04}}, "r²SCAN+rVV10": {"zero-point_energies_to_add_eV": {"products": 0.14}, "bare_film": {"M's_neighbours_Å": "O 1.57, O 1.61, O 1.65, O 1.76", "X's_neighbours_Å": "Si 1.61, Al 1.76", "angles_at_X_from_M_degrees": [113], "distances_Å": {"M–X": 1.61}, "Bader_charges": {"M": 3.22, "X": -1.62}, "gap_at_Γ_eV": {"r²SCAN+rVV10": 4.63, "PBE0-D3(BJ)": 6.62}}, "products": {"distances_Å": {"M–X": 3.32, "M–Y": 2.02, "Y–H": 2.88, "X–H": 0.97}, "Bader_charges": {"M": 3.17, "X": -1.42, "Y": -0.76, "H": 0.61}, "Y's_neighbours_Å": "Si 2.02", "other_bonds_changed": {"made": {"Al–O": 2}, "parted": {"Al–O": 1}}, "gap_at_Γ_eV": {"r²SCAN+rVV10": 4.18, "PBE0-D3(BJ)": 6.18}}, "atoms_about_M_in_the_products_Å": "Si(M) 0.00 0.00 0.00; O 0.18 0.36 1.56; O 0.07 1.33 -0.90; O 1.13 -1.20 -0.36; Cl(Y) -1.75 -0.93 -0.39; Al -1.18 0.46 2.90; O(X) -2.63 0.15 2.02; H(H) -2.93 0.91 1.49; O -1.15 2.24 2.98; O -1.68 -1.46 3.94; O -3.48 3.26 1.81; O -3.13 0.41 4.64; O -5.16 1.44 3.13", "rates": {"25 °C": {"free_energy_of_reaction_eV": 0.58}, "400 °C": {"free_energy_of_reaction_eV": 1.15}, "900 °C": {"free_energy_of_reaction_eV": 1.86}}}}, {"cell": 3, "atoms_M_and_X": [110, 66], "chosen_for": "a low top", "outcome": "The path has one saddle. The barrier counts from another minimum of the molecule's, which lies 0.02 eV under the path's start. M and X stay bonded in the products.", "over_the_free_gas_and_the_bare_film_eV": {"before the top": {"r²SCAN+rVV10": 0.27, "r²SCAN": 0.58, "rev-vdW-DF2": 0.48, "PBE0-D3(BJ)": 0.29}, "top": {"r²SCAN+rVV10": 0.87, "r²SCAN": 1.19, "rev-vdW-DF2": 1.07, "PBE0-D3(BJ)": 0.88}, "products": {"r²SCAN+rVV10": 0.2, "r²SCAN": 0.51, "rev-vdW-DF2": 0.28, "PBE0-D3(BJ)": 0.16}}, "barrier_eV": {"r²SCAN+rVV10": 0.6, "r²SCAN": 0.61, "rev-vdW-DF2": 0.6, "PBE0-D3(BJ)": 0.59}, "r²SCAN+rVV10": {"zero-point_energies_to_add_eV": {"before the top": 0.06, "top": 0.11, "products": 0.15}, "top's_imaginary_wavenumber_with_the_rest_of_the_film_held_per_cm": 127, "bare_film": {"M's_neighbours_Å": "O 1.57, O 1.60, O 1.62, O 1.74", "X's_neighbours_Å": "Si 1.57, Al 1.74", "angles_at_X_from_M_degrees": [134], "distances_Å": {"M–X": 1.57}, "Bader_charges": {"M": 3.24, "X": -1.62}, "gap_at_Γ_eV": {"r²SCAN+rVV10": 4.63, "PBE0-D3(BJ)": 6.62}}, "before the top": {"distances_Å": {"M–X": 1.6, "M–Y": 3.52, "Y–H": 1.35, "X–H": 1.48}, "Bader_charges": {"M": 3.25, "X": -1.58, "Y": -0.51, "H": 0.46}, "Y's_neighbours_Å": "H 1.35", "other_bonds_changed": {"made": {"Al–O": 2}}, "gap_at_Γ_eV": {"r²SCAN+rVV10": 4.61, "PBE0-D3(BJ)": 6.51}}, "top": {"distances_Å": {"M–X": 1.7, "M–Y": 2.62, "Y–H": 1.86, "X–H": 1.03}, "Bader_charges": {"M": 3.22, "X": -1.54, "Y": -0.71, "H": 0.65}, "gap_at_Γ_eV": {"r²SCAN+rVV10": 4.22, "PBE0-D3(BJ)": 5.95}}, "products": {"distances_Å": {"M–X": 1.74, "M–Y": 2.22, "Y–H": 3.58, "X–H": 1.0}, "Bader_charges": {"M": 3.21, "X": -1.52, "Y": -0.77, "H": 0.68}, "Y's_neighbours_Å": "Si 2.22, Al 2.49", "other_bonds_changed": {"made": {"Al–O": 1, "Al–Cl(Y)": 1}}, "gap_at_Γ_eV": {"r²SCAN+rVV10": 4.63, "PBE0-D3(BJ)": 6.54}}, "atoms_about_M_at_the_top_Å": "Si(M) 0.00 0.00 0.00; O 1.39 -0.59 0.56; O -0.99 -1.16 0.54; O(X) 0.21 1.67 0.24; O 0.07 -0.10 -1.72; H(H) -0.65 2.03 -0.19; Cl(Y) -2.32 1.20 -0.23; Al 0.40 2.61 1.78; O 1.08 1.36 2.72; O -0.92 3.44 2.39; O 1.74 3.74 1.41; O -0.04 4.61 -0.48; O -3.73 2.49 -2.44", "rates": {"25 °C": {"log10_prefactor_per_s": 11.6, "log10_rate_once_there_per_s": 1.4, "log10_rate_at_1_bar_per_s": -11.3, "its_range_over_the_methods": [-16.8, -11.3], "free_energy_of_reaction_eV": 0.79}, "400 °C": {"log10_prefactor_per_s": 12.1, "log10_rate_once_there_per_s": 7.6, "log10_rate_at_1_bar_per_s": -2.3, "its_range_over_the_methods": [-4.7, -2.3], "free_energy_of_reaction_eV": 1.38}, "900 °C": {"log10_prefactor_per_s": 12.3, "log10_rate_once_there_per_s": 9.7, "log10_rate_at_1_bar_per_s": 0.9, "its_range_over_the_methods": [-0.5, 0.9], "free_energy_of_reaction_eV": 2.15}}}, "doubts": ["Some of these results are doubtful; see the notes after them."], "notes_on_the_results": {"doubts": ["With the gas taken from the path's start, the film relaxes to a form 0.13 eV over its first, so energies over the bare film may be too high by as much, and the barrier off by as much."]}}, {"cell": 3, "atoms_M_and_X": [111, 44], "chosen_for": "a low top", "outcome": "Once put beside the bond, the molecule falls apart with no barrier. It was let go from a structure that the potential had relaxed with the molecule held together, which is no minimum, and which r²SCAN+rVV10 at 400 eV puts about 1.0 eV over the free gas. M and X stay bonded in the products.", "over_the_free_gas_and_the_bare_film_eV": {"products": {"r²SCAN+rVV10": 0.37, "r²SCAN": 0.71, "rev-vdW-DF2": 0.48, "PBE0-D3(BJ)": 0.34}}, "r²SCAN+rVV10": {"zero-point_energies_to_add_eV": {"products": 0.15}, "bare_film": {"M's_neighbours_Å": "O 1.60, O 1.60, O 1.60, O 1.68", "X's_neighbours_Å": "Si 1.60, Al 1.72", "angles_at_X_from_M_degrees": [115], "distances_Å": {"M–X": 1.6}, "Bader_charges": {"M": 3.24, "X": -1.62}, "gap_at_Γ_eV": {"r²SCAN+rVV10": 4.63, "PBE0-D3(BJ)": 6.62}}, "products": {"distances_Å": {"M–X": 1.74, "M–Y": 2.22, "Y–H": 2.34, "X–H": 0.97}, "Bader_charges": {"M": 3.22, "X": -1.51, "Y": -0.79, "H": 0.68}, "Y's_neighbours_Å": "Si 2.22, Al 2.88", "other_bonds_changed": {"made": {"Al–O": 1}}, "gap_at_Γ_eV": {"r²SCAN+rVV10": 4.59, "PBE0-D3(BJ)": 6.48}}, "atoms_about_M_in_the_products_Å": "Si(M) 0.00 0.00 0.00; O 1.52 0.26 -0.43; O 0.11 -0.74 1.50; O -0.32 -1.40 -0.97; O(X) -1.42 0.55 -0.83; Cl(Y) -0.16 1.99 0.96; H(H) -1.74 1.46 -0.68; Al -1.97 -0.94 -1.74; Si 2.28 1.60 -0.93; O -2.45 -1.23 1.23; O -1.96 -0.31 -3.38; O -3.75 -0.80 -1.03; O -3.98 0.98 0.98; O 0.45 2.58 3.65; O -2.42 3.31 2.09; O -1.45 4.44 -0.17; Al -1.03 3.41 3.31", "rates": {"25 °C": {"free_energy_of_reaction_eV": 0.97}, "400 °C": {"free_energy_of_reaction_eV": 1.55}, "900 °C": {"free_energy_of_reaction_eV": 2.3}}}}], "run_times": ["r²SCAN+rVV10 relaxation of the film alone, in VASP, 3 runs (112 atoms): 148 to 223 s each on 16 vCPUs (AMD EPYC).", "a search for the reaction's paths with the learned potential PET-MAD and D3(BJ), 3 runs (114 atoms): 7,978 to 9,067 s each on 8 vCPUs (AMD EPYC, Intel Xeon).", "r²SCAN+rVV10 search for the saddle and its two sides, in VASP, with the learned potential PET-MAD choosing the steps, 5 runs (114 atoms): 723 to 8,283 s each on 16 vCPUs (AMD EPYC, Intel Xeon).", "r²SCAN+rVV10 relaxation of the products, in VASP, with the learned potential PET-MAD choosing the steps, 6 runs (114 atoms): 119 to 428 s each on 16 vCPUs (AMD EPYC).", "single points in r²SCAN+rVV10, then rev-vdW-DF2, then r²SCAN, then PBE0-D3(BJ), in VASP, 15 runs (2 to 114 atoms): 176 to 1,810 s each on 16 vCPUs (AMD EPYC, Intel Xeon).", "r²SCAN+rVV10 vibrations of the reacting atoms, by finite differences, in VASP, 18 runs (112 to 114 atoms): 459 to 1,753 s each on 16 vCPUs (AMD EPYC, Intel Xeon).", "r²SCAN+rVV10 single points with no spin, opposed spins and as a triplet, in VASP, 9 runs (114 atoms): 716 to 2,002 s each on 16 vCPUs (AMD EPYC, Intel Xeon).", "r²SCAN+rVV10 relaxation of the film once the gas is taken out, in VASP, with the learned potential PET-MAD choosing the steps, 6 runs (112 atoms): 252 to 676 s each on 16 vCPUs (AMD EPYC, Intel Xeon).", "r²SCAN+rVV10 relaxation and vibrations of the free gas, in VASP (2 atoms): 303 s on 16 vCPUs (Intel Xeon)."]}